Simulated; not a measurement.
{"formula": "Cs2Ce2USe6", "space_group": "C2/m", "property": "a calculation that gave no result", "of": {"calculation": "an absorption spectrum", "settings": {"gap": "HSE06", "wavelength": 589, "thickness": 500}}, "method": {"name": "an absorption spectrum, for the crystal as relaxed in r²SCAN+rVV10", "program": "dft"}, "notes": ["The remaining notes are on the crystal's structure and ground state.", "r²SCAN leaves the 4f electron of trivalent Ce at the Fermi level, which can make an insulator a metal. A partly filled 4f shell has several states in r²SCAN, and a calculation can end in one that is up to 0.1 eV per atom above the lowest.", "A partly filled 5f shell has several states in r²SCAN, and a calculation can end in one that is up to 0.1 eV per atom above the lowest, with another gap and another ranking of the magnetic orders.", "The ground state's moments on uranium are the spins alone, without the orbital moments that spin–orbit coupling brings. The real moments on uranium, and their order, may be quite different, or they may vanish.", "Beside the open 4f shell of trivalent Ce, Eu or Yb, the gap in r²SCAN+rVV10 usually opens at the 4f levels, and was 4 to 8 times too narrow in our tests on five oxides.", "r²SCAN+rVV10 can choose the wrong magnetic order, or give one to a crystal that really has none."], "caution": "The crystal's structure or ground state is in some doubt; see the notes after the results.", "structure": {"cell": {"a": 7.481, "b": 12.929, "c": 8.8, "beta": 106.9}, "sites": [["Cs", "4g", 0, 0.1703, 0], ["Ce", "4h", 0, 0.3336, 0.5], ["U", "2c", 0, 0, 0.5], ["Se", "4i", 0.2554, 0, 0.3146], ["Se", "8j", 0.2234, 0.1608, 0.6857]], "relaxed_in": "r²SCAN+rVV10", "starting_structure": "a calculated one from the Alexandria database"}, "ground_state": {"method": "r²SCAN+rVV10", "program": "dft", "energy_above_hull_meV_per_atom": 17, "magnetic_order": "antiferromagnetic"}, "notes_on_the_results": {"notes": ["The electrons settled in another state when the spectrum was calculated.", "The remaining notes are on the crystal's structure and ground state.", "In its magnetic order, a distortion strains the crystal by up to 0.3%, which is averaged out in the structure that is given.", "The ground state's band edges weren't searched for again with spin–orbit coupling, so its gap with that may be too wide."]}, "run_times": {"this_calculation": ["r²SCAN+rVV10 single point with independent-particle optics, with its SCF unconverged, 4 runs (22 atoms, 60 k-points, spin-polarised): from 16 min (1 k-point for the optics, 102 empty bands) to 55 min (209 empty bands) on 16 vCPUs (Intel Xeon), summing to 2.3 h.", "r²SCAN+rVV10 single point with independent-particle optics (22 atoms, 60 k-points, 1 k-point for the optics, 102 empty bands, spin-polarised): 72 min on 32 vCPUs (Intel Xeon).", "Together these used 75 vCPU-hours."]}}